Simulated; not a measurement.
{"formula": "CuAl", "space_group": "C2/m", "property": "dilute substitutional solute", "of": {"solute": "Sr"}, "method": {"name": "r²SCAN supercell, relaxed in a fixed cell and corrected for its strain", "program": "dft", "known_error": "In pure non-magnetic metals, plain r²SCAN missed 22 measured heats of solution by 0.13 eV on average and up to 0.5, 32 changes of volume by 0.6 Å³ and up to 3.8, with transition metals' the worst, and 18 bindings with a vacancy by 0.07 eV and up to 0.2, and all three heats at saturation were 0.3 to 0.7 eV too high; no compound was checked."}, "notes": ["One atom of Sr took the place of one of Al or Cu in a supercell of 80 atoms that repeats every 10.6 Å, and the atoms were relaxed in the fixed cell. Each of six unlike sites was calculated.", "An element's sites are numbered in the order in which the structure lists them."], "structure": {"cell": {"a": 11.989, "b": 4.064, "c": 6.859, "beta": 124.98}, "sites": [["Cu", "2a", 0, 0, 0], ["Cu", "4i", 0.1088, 0, 0.4455], ["Cu", "4i", 0.2579, 0, 0.2753], ["Al", "2d", 0, 0.5, 0.5], ["Al", "4i", 0.1557, 0, 0.8499], ["Al", "4i", 0.3773, 0, 0.7591]], "relaxed_in": "r²SCAN", "starting_structure": "a measured one from the Crystallography Open Database"}, "values": {"replaces": "Al", "site": ["Al", "4i", 0.1557, 0, 0.8499], "heat_of_solution_from_its_element_eV": 1.57, "chemical_potential_of_the_replaced_atom_for_that_heat_from_its_element_eV": -0.26, "heat_of_solution_at_saturation_eV": 3.41, "change_of_volume_Å3_per_solute_atom": 20.5}, "ground_state": {"method": "r²SCAN", "program": "dft", "energy_above_hull_meV_per_atom": 0, "magnetic_order": "none"}, "notes_on_the_results": {"notes": ["Its heat of solution on Al2 is 1.57 eV, counted from fcc Sr (space group Fm-3m, ferromagnetic in r²SCAN, unlike the real metal; the moments lower that metal by about 8 meV per Sr atom). That is for the growth of the host that favours the solute most, with a chemical potential, counted from the element at 0 K, of −0.26 eV for Al, in equilibrium with solid Cu₉Al₄ from the Materials Project. The heat would be 2.22 eV on Al3, 2.94 eV on Al1, 3.10 eV on Cu2, 3.16 eV on Cu3 and 4.04 eV on Cu1, in the growth that favours each. So those differences needn't be site preferences. The Sr prefers the site of Al2 to that of Cu2 by 1.64 eV where the host is grown poorest in Al, and the site of Al2 to that of Cu2 by 1.43 eV where it is poorest in Cu. At saturation the heat on Al2 is 3.41 eV, with chemical potentials, counted from the elements at 0 K, of −1.74 eV for Sr and −0.16 eV for Al, in equilibrium with solid SrCu₇Al₆ (structure by analogy). That heat depends on how stable solid SrCu₇Al₆ really is, for which only a predicted structure was used. The higher the heat at saturation, the less dissolves.", "With the Sr on Al2, relaxing moves the nearest atoms: 6 Cu by 0.02 to 0.70 Å outwards; 4 Al by 0.01 to 0.52 Å outwards. The Sr ends 0.51 Å off the site, and as nearest neighbours has 6 Cu at 2.70 to 3.08 Å and 3 Al at 3.11 to 3.18 Å. By the cell's stress and the host's bulk modulus, each atom of Sr would swell the crystal by 20.5 Å³, or 150% of a mean atom's volume. For the fixed cell's strain, 0.10 eV has been taken off its energy there. For a large misfit, larger cells changed the heats by up to 0.2 eV in our three tests, and may change them by more. This state has no moments, and no run started with one on the solute.", "On Al3 the Sr would change the volume by +22.2 Å³, ends 0.61 Å off the site, and has 7 Cu at 2.63 to 3.13 Å and 1 Al at 2.95 Å. On Al1 it would change the volume by +21.6 Å³, ends 1.07 Å off the site, and has 8 Cu at 2.67 to 3.17 Å and 3 Al at 2.91 to 3.07 Å. On Cu3 it would change the volume by +24.1 Å³, ends 1.59 Å off the site, and has 7 Cu at 2.90 to 3.46 Å and 7 Al at 2.91 to 3.36 Å.", "With the Sr on Cu2, a check fails. One Al lies 7.1 Å away, about as far as the supercell reaches, yet its bond to one Al, which is 5.2 Å from the defect, goes from 2.90 to 3.50 Å. So the distortion may be that of the defect and its copies together, and a lone one's may differ. That bears only on a much dearer site's figure.", "No site between the atoms was calculated. Each cell was relaxed again after the Sr had been pushed 0.3 Å off its place, so that no symmetry could hold it. That lowered the cell's energy by 0.15 eV for the lone Sr on Al1 and 0.82 eV for the lone Sr on Cu1, and the results above are for those forms. A lower form may still have been missed. Zero-point motion and the entropy of vibrations are left out."]}, "run_times": {"this_property": ["Choice of a supercell: 3 s on 16 vCPUs (AMD EPYC).", "r²SCAN single point (10 atoms, 1,176 k-points): 2.4 min on 4 vCPUs (Intel Xeon 6975P-C).", "r²SCAN single point, 18 runs: from 34 s (10 atoms, 1,176 k-points) to 8.9 min (80 atoms, 147 k-points) on 16 vCPUs (AMD EPYC), summing to 58 min.", "r²SCAN relaxation in a fixed cell, 20 runs (80 atoms, 16 k-points): from 45 s (4 steps) to 3.8 min (10 steps) on 16 vCPUs (AMD EPYC), summing to 38 min.", "Together these used 26 vCPU-hours.", "Its runs, timed or not, include those on the perfect crystal, but not any shared ones behind its elements' energies and its competing phases."]}}